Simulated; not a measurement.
{"formula": "Zr11Co4Ga9", "space_group": "Cmmm", "property": "relaxed structure and formation energy", "method": {"name": "r²SCAN", "program": "dft", "known_error": "On alloys and other crystals with few anions or none in our tests, it missed measured formation enthalpies by 0.05 eV per atom and volumes by 1.5% on average. Its competing phases and elements may have used any of our builds. Put on one zero, their energies agreed within 0.13 meV per atom in nine of ten, but about one magnetic run in fifty ended in another state."}, "notes": ["A learned potential took the relaxation's first steps, and DFT finished it. No distortion of lower symmetry was looked for, except any that an order of spins or orbitals brings, so the crystal may be unstable against one.", "The hull is built from a list of measured and predicted phases of these elements, in the same method. Most of those were relaxed by a learned potential and then loosely by DFT, which in a few left the potential's cell as it was.", "In our tests the cohesive energies of 22 transition metals missed by 0.4 eV per atom on average, and a compound carries its elements' errors in proportion.", "The states at the Fermi level are averaged over about 0.1 eV.", "A label such as Zr1 counts that element's sites, in the structure's order.", "The formation energy is relative to ω-Zr (lower in r²SCAN than its usual form), ferromagnetic fcc Co (lower in r²SCAN than its usual form) and α-Ga.", "Our list of phases has no other structure of this formula, so none was compared.", "r²SCAN puts the magnetic metals Cr, Fe and Co too low in energy beside many of their compounds, so one that has been made can seem unstable, most of all where that element is among its competing phases. In our tests, the formation energies of CoSb, Co₂P, Zr₂Co, HfCo₂, FeGe, FeSi and Cr₃Si lay about 0.1 to 0.2 eV per atom above measured ones, but those of Pt's alloys with Cr or Fe (CrPt₃, FePt, FePt₃ and Fe₃Pt) lay about as far below."], "values": {"formation_energy_eV_per_atom": -0.537, "energy_above_hull_meV_per_atom": 71, "cohesive_energy_eV_per_atom": 5.0, "band_gap_eV": 0.0, "states_at_fermi_level_per_eV_per_atom": 0.42, "unenhanced_sommerfeld_coefficient_mJ_per_K2_per_mol_of_atoms": 1.0, "density_g_per_cm3": 7.37, "volume_Å3_per_atom": 17.52, "magnetic_order": "none", "list_of_orders": [{"order": "no moments", "energy_meV_per_magnetic_atom": 0}, {"order": "spins opposed in all of the Co–Co pairs at 4.06 Å (0.3 to 0.8 μB on Co)", "energy_meV_per_magnetic_atom": 8.6}, {"order": "spins opposed in all of the Co–Co pairs at 4.06 Å (0.8 μB on Co)", "energy_meV_per_magnetic_atom": 8.6}], "dimensions_of_bonding": 3, "is_polar": false, "nearest_neighbours_Å": {"Zr–Co": 2.53, "Co–Ga": 2.63, "Zr–Ga": 2.84}, "neighbours": {"Zr1": "8 Ga at 2.88 Å and 4 Zr (2 at 3.15 and 2 at 3.28 Å) [cuboctahedron]", "Zr2": "4 Co at 2.64 Å, 6 Ga (2 at 2.93 and 4 at 3.04 Å) and 6 Zr (2 at 3.28, 2 at 3.44 and 2 at 3.53 Å)", "Zr3": "8 Ga (4 at 2.99 and 4 at 3.08 Å) and 5 Zr (2 at 3.11, 1 at 3.15 and 2 at 3.28 Å)", "Zr4": "4 Co at 2.65 Å, 6 Ga (2 at 2.93 and 4 at 3.04 Å) and 4 Zr (2 at 3.28 and 2 at 3.44 Å)", "Zr5": "2 Co at 2.53 Å (81° apart), 6 Ga (2 at 2.84, 2 at 2.90 and 2 at 3.04 Å) and 4 Zr (1 at 3.10, 1 at 3.11 and 2 at 3.28 Å)", "Co": "6 Zr (2 at 2.53, 2 at 2.64 and 2 at 2.65 Å) and 3 Ga (1 at 2.63, 1 at 2.67 and 1 at 2.88 Å)", "Ga1": "4 Co at 2.88 Å, 8 Zr at 2.93 Å and 2 Ga at 3.28 Å", "Ga2 and Ga3": "1 Co at 2.63 to 2.67 Å, 3 Ga (1 at 2.69 to 2.78 and 2 at 3.28 Å) and 8 Zr at 2.84 to 3.08 Å [distorted anticuboctahedron]"}, "shortest_distances_of_other_pairs_Å": {"Co–Co": 3.28}, "lowest_mixture_of_other_formulas": [{"formula": "ZrGa", "space_group": "I4_1/amd", "share_of_atoms": 0.667, "formation_energy_eV_per_atom": -0.724, "structure_is_from": "the Materials Project"}, {"formula": "ZrCo", "space_group": "Pm-3m", "share_of_atoms": 0.167, "formation_energy_eV_per_atom": -0.318, "structure_is_from": "the Materials Project"}, {"formula": "Co2ZrGa", "space_group": "Fm-3m", "share_of_atoms": 0.167, "formation_energy_eV_per_atom": -0.434, "structure_is_from": "the Materials Project"}], "energy_above_that_mixture_meV_per_atom": 71}, "structure": {"cell": {"a": 13.017, "b": 19.721, "c": 3.276}, "sites": [["Zr", "2a", 0, 0, 0], ["Zr", "4g", 0.3133, 0, 0], ["Zr", "4i", 0, 0.1598, 0], ["Zr", "4i", 0, 0.3767, 0], ["Zr", "8p", 0.238, 0.1717, 0], ["Co", "8q", 0.1567, 0.397, 0.5], ["Ga", "2c", 0.5, 0, 0.5], ["Ga", "8q", 0.1034, 0.2665, 0.5], ["Ga", "8q", 0.1476, 0.0704, 0.5]], "relaxed_in": "r²SCAN", "before_relaxation": {"source": "a calculated one from the Alexandria database", "space_group": "Cmmm", "cell": {"a": 13.115, "b": 19.855, "c": 3.289}, "sites": [["Zr", "2a", 0, 0, 0], ["Zr", "4g", 0.3129, 0, 0], ["Zr", "4i", 0, 0.1595, 0], ["Zr", "4i", 0, 0.3765, 0], ["Zr", "8p", 0.2373, 0.1723, 0], ["Co", "8q", 0.1566, 0.3971, 0.5], ["Ga", "2c", 0.5, 0, 0.5], ["Ga", "8q", 0.1036, 0.2662, 0.5], ["Ga", "8q", 0.1471, 0.0708, 0.5]]}}, "notes_on_the_results": {"notes": ["The relaxed crystal is itself among the listed phases, one from Alexandria.", "This is the lowest state found from 18 collinear starts. The list's distances and energies, per magnetic atom, are from rougher runs with fewer k-points, on the structure relaxed from parallel spins. The atoms that count as magnetic here are 3/4 of the Co."]}, "run_times": {"relaxation_and_ground_state": ["The learned potential PET-OMat, first guess at the structure, which DFT may not use (24 atoms): 10 s on 4 vCPUs (AMD EPYC).", "r²SCAN single point (24 atoms, 24 k-points, spin-polarised): 47 s on 4 vCPUs (Intel Xeon).", "r²SCAN single point, 24 runs: from 11 s (24 atoms, 96 k-points, light settings) to 3.4 min (48 atoms, 48 k-points, spin-polarised, light settings) on 16 vCPUs, summing to 29 min.", "r²SCAN relaxation, 6 runs (24 atoms): from 33 s (108 k-points, 5 steps) to 2.4 min (108 k-points, spin-polarised, 2 steps) on 16 vCPUs, summing to 9.1 min.", "r²SCAN single point with band energies (24 atoms, 108 k-points, bands at 121 k-points): 57 s on 16 vCPUs (Intel Xeon).", "Together these used 10 vCPU-hours."]}}